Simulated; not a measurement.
{"material": "amorphous Ta₀.₆La₀.₄O₂.₁ on AlGaAs₂", "family": "amorphous insulators on silicon, germanium and other cubic channels", "design": {"channel": "AlGaAs2", "host": "Ta", "guest": "La", "share": 0.4, "nitrogen": 0}, "what": "one cell of amorphous Ta₀.₆La₀.₄O₂.₁", "formula": "La12Ta18O63", "method": "Quenched from the melt with the learned potential PET-MAD, which also gave the vibrations, and relaxed with its cell in r²SCAN (our DFT code). The gap with vibrations is from one snapshot, so its difference from the gap at rest is noisy. A gap is at Γ. It passes over one filled level for every 20 anions, and up to as many empty ones that are spread over fewer than ten atoms. The optical permittivity is from r²SCAN in VASP.", "check_against_measurements": {"summary": "This method failed its check, against internal photoemission from one group on 12 channels and photoemission from seven groups on silicon. Between channels, a change in the insulator's conduction edge over the channel's valence edge was 0.68 eV off (root mean square), where 0.5 was allowed and predicting no change gives 0.70. A change of insulator was 0.69 eV off for electrons, against 0.64, and 0.87 for holes, against 0.92. Without silica, both were about twice as far off as predicting no change. Against internal photoemission, the conduction edges of insulators other than silica lay 0.5 eV too low on silicon, on average, and 0.5 eV too high on germanium. Barriers for holes were 0.7 eV too high on average, and Al₂O₃'s and HfO₂'s on silicon 0.9 to 2.3 eV too high. Nine of the alloy channels weren't compared, SiGe among them. The channel's gap, which the barrier for electrons subtracts, is unchecked, as are the density, the permittivity and the bonds.", "properties": {}}, "caveats": ["By our own rule, a cell is partly crystallised if its cations' strongest Bragg peak is over half a perfect crystal's. Glassy ones have 0.15 to 0.4 of it, and some lie between.", "The hybrid's gaps of these glasses can miss those of real films by about 2 eV either way. Silica's is 9.9 eV against a measured 8.9 (Afanas'ev and Stesmans, 2000)."], "quench_ps": 14.4, "partly_crystallised": false, "density_g_cm3": 6.616, "optical_permittivity_zz": 3.796, "gap_ev": {"r2scan": 4.321, "hse06": 5.398, "dielectric_dependent_pbe0": 6.29, "dielectric_dependent_pbe0_with_vibrations": 6.184}, "cations": {"La": {"anions_around": 7.167, "median_bond_angstrom": 2.49}, "Ta": {"anions_around": 5.444, "median_bond_angstrom": 1.955}}, "largest_force_left_ev_angstrom": 0.035, "structure_from_learned_potential": {"lattice_angstrom": [[11.359, 0.0, 0.0], [0.0, 11.359, 0.0], [0.0, 0.0, 11.359]], "sites_fractional": [["O", 0.3469, 0.3655, 0.9718], ["O", 0.7345, 0.5933, 0.6777], ["O", 0.2006, 0.8081, 0.9873], ["Ta", 0.5398, 0.4353, 0.7442], ["O", 0.1709, 0.0271, 0.6108], ["La", 0.0259, 0.1427, 0.215], ["Ta", 0.2305, 0.4284, 0.8522], ["Ta", 0.0536, 0.8402, 0.2305], ["O", 0.5074, 0.2865, 0.8264], ["O", 0.7906, 0.5328, 0.1517], ["O", 0.7702, 0.1416, 0.8554], ["O", 0.8998, 0.2289, 0.036], ["O", 0.0024, 0.7345, 0.3777], ["La", 0.7046, 0.0882, 0.3274], ["Ta", 0.2175, 0.96, 0.4707], ["O", 0.6794, 0.3699, 0.6731], ["O", 0.4266, 0.7704, 0.151], ["O", 0.9505, 0.6197, 0.6257], ["O", 0.0734, 0.9871, 0.8524], ["Ta", 0.9977, 0.9356, 0.7049], ["Ta", 0.127, 0.4214, 0.4319], ["O", 0.621, 0.8032, 0.6423], ["O", 0.1409, 0.1563, 0.0104], ["O", 0.2242, 0.7953, 0.4933], ["O", 0.5134, 0.5634, 0.6239], ["O", 0.1839, 0.301, 0.5187], ["O", 0.7328, 0.4483, 0.4824], ["Ta", 0.8406, 0.8263, 0.3995], ["O", 0.8593, 0.2088, 0.2926], ["O", 0.3173, 0.0142, 0.8753], ["La", 0.2322, 0.387, 0.1511], ["O", 0.6058, 0.9256, 0.8428], ["O", 0.5773, 0.5313, 0.864], ["O", 0.6455, 0.3099, 0.0431], ["O", 0.0706, 0.9585, 0.1104], ["Ta", 0.8133, 0.6839, 0.1079], ["O", 0.1461, 0.534, 0.7532], ["O", 0.1822, 0.2807, 0.7899], ["O", 0.3627, 0.4332, 0.7324], ["O", 0.4468, 0.7992, 0.9238], ["Ta", 0.3614, 0.1068, 0.2372], ["O", 0.4157, 0.2461, 0.1537], ["O", 0.4729, 0.3164, 0.5589], ["O", 0.1041, 0.7792, 0.6987], ["Ta", 0.627, 0.3104, 0.5075], ["La", 0.6871, 0.7199, 0.8383], ["Ta", 0.7487, 0.1756, 0.0114], ["O", 0.2998, 0.5838, 0.1238], ["O", 0.4788, 0.0555, 0.6863], ["O", 0.7339, 0.0468, 0.1092], ["La", 0.7069, 0.0176, 0.682], ["Ta", 0.4418, 0.9345, 0.7924], ["O", 0.9125, 0.94, 0.2909], ["La", 0.0568, 0.6575, 0.8932], ["Ta", 0.4912, 0.2666, 0.9943], ["La", 0.5542, 0.9157, 0.0779], ["O", 0.119, 0.457, 0.9746], ["O", 0.5284, 0.1117, 0.9852], ["Ta", 0.8461, 0.4803, 0.6175], ["O", 0.1592, 0.5796, 0.5115], ["La", 0.9853, 0.221, 0.8326], ["Ta", 0.0578, 0.7126, 0.5458], ["O", 0.9102, 0.3872, 0.7318], ["Ta", 0.1844, 0.0033, 0.9828], ["La", 0.346, 0.6653, 0.3145], ["La", 0.3158, 0.6388, 0.6699], ["Ta", 0.6255, 0.6742, 0.5475], ["O", 0.3039, 0.607, 0.8879], ["O", 0.6348, 0.2919, 0.3442], ["O", 0.3748, 0.8276, 0.6934], ["O", 0.9299, 0.0816, 0.6783], ["La", 0.3236, 0.2095, 0.6497], ["O", 0.678, 0.754, 0.0422], ["O", 0.7395, 0.9338, 0.4675], ["Ta", 0.3338, 0.7134, 0.0188], ["O", 0.9833, 0.7271, 0.1287], ["O", 0.3116, 0.0093, 0.1167], ["O", 0.9653, 0.8677, 0.5424], ["O", 0.6864, 0.1616, 0.5333], ["La", 0.8348, 0.4044, 0.3038], ["O", 0.3451, 0.0444, 0.4088], ["O", 0.9589, 0.4409, 0.4862], ["O", 0.7758, 0.7667, 0.2543], ["O", 0.8647, 0.8681, 0.7649], ["O", 0.2221, 0.1962, 0.2634], ["O", 0.7739, 0.6856, 0.4686], ["O", 0.518, 0.0427, 0.248], ["O", 0.2611, 0.4692, 0.3397], ["O", 0.113, 0.9843, 0.3513], ["O", 0.2034, 0.7914, 0.2481], ["O", 0.8623, 0.6596, 0.9427], ["O", 0.5165, 0.6961, 0.428], ["O", 0.0543, 0.3707, 0.2858]]}, "structure_after_r2scan": {"lattice_angstrom": [[11.546, 0.138, -0.353], [0.138, 11.214, -0.1], [-0.353, -0.1, 11.512]], "sites_fractional": [["O", 0.3501, 0.3641, 0.9697], ["O", 0.7548, 0.5904, 0.6812], ["O", 0.1907, 0.8072, 0.9873], ["Ta", 0.5462, 0.4265, 0.7592], ["O", 0.2125, 0.0531, 0.58], ["La", 0.031, 0.1654, 0.2102], ["Ta", 0.2398, 0.4309, 0.8463], ["Ta", 0.0457, 0.8608, 0.241], ["O", 0.5029, 0.2769, 0.8306], ["O", 0.8152, 0.5218, 0.1426], ["O", 0.7583, 0.1275, 0.8529], ["O", 0.9069, 0.2236, 0.0256], ["O", 0.0033, 0.7419, 0.3871], ["La", 0.7132, 0.0952, 0.323], ["Ta", 0.2217, 0.962, 0.4494], ["O", 0.6661, 0.3499, 0.6823], ["O", 0.4344, 0.7527, 0.1602], ["O", 0.9712, 0.6266, 0.635], ["O", 0.0463, 0.9879, 0.864], ["Ta", 0.9694, 0.9298, 0.7154], ["Ta", 0.1292, 0.4342, 0.4192], ["O", 0.6277, 0.7967, 0.6274], ["O", 0.1392, 0.162, 0.0085], ["O", 0.2179, 0.8047, 0.5196], ["O", 0.5302, 0.5688, 0.6542], ["O", 0.1876, 0.3135, 0.5054], ["O", 0.7339, 0.4485, 0.5014], ["Ta", 0.8336, 0.8159, 0.3966], ["O", 0.8563, 0.2186, 0.2744], ["O", 0.2842, 0.0132, 0.8667], ["La", 0.2352, 0.3902, 0.1437], ["O", 0.5987, 0.9119, 0.8458], ["O", 0.6053, 0.5138, 0.8795], ["O", 0.6374, 0.2779, 0.0436], ["O", 0.0689, 0.9662, 0.1186], ["Ta", 0.8247, 0.6762, 0.1035], ["O", 0.1676, 0.5523, 0.7507], ["O", 0.1844, 0.2874, 0.7803], ["O", 0.3699, 0.4342, 0.7331], ["O", 0.4267, 0.8306, 0.9515], ["Ta", 0.3652, 0.1017, 0.2288], ["O", 0.4154, 0.2426, 0.1468], ["O", 0.4692, 0.3166, 0.5372], ["O", 0.0955, 0.8012, 0.7093], ["Ta", 0.6247, 0.3096, 0.5129], ["La", 0.6869, 0.7113, 0.8352], ["Ta", 0.7586, 0.1645, 0.0071], ["O", 0.2725, 0.5986, 0.1271], ["O", 0.4701, 0.058, 0.6997], ["O", 0.7376, 0.0357, 0.0999], ["La", 0.6792, 0.0112, 0.6809], ["Ta", 0.4347, 0.9464, 0.8146], ["O", 0.9013, 0.9346, 0.2927], ["La", 0.0567, 0.6603, 0.882], ["Ta", 0.4813, 0.245, 0.991], ["La", 0.5638, 0.8997, 0.0909], ["O", 0.1265, 0.4622, 0.958], ["O", 0.4856, 0.0832, 0.9672], ["Ta", 0.8717, 0.4932, 0.6108], ["O", 0.1602, 0.5864, 0.509], ["La", 0.9925, 0.2202, 0.8324], ["Ta", 0.0666, 0.7281, 0.5495], ["O", 0.9243, 0.3886, 0.7211], ["Ta", 0.1753, 0.0021, 0.9818], ["La", 0.3425, 0.6695, 0.3142], ["La", 0.3296, 0.6398, 0.6672], ["Ta", 0.6353, 0.6553, 0.5501], ["O", 0.3304, 0.6076, 0.8982], ["O", 0.6432, 0.3004, 0.3499], ["O", 0.3908, 0.8225, 0.7181], ["O", 0.9247, 0.0845, 0.6795], ["La", 0.3269, 0.2175, 0.6405], ["O", 0.6827, 0.7385, 0.0365], ["O", 0.7281, 0.9258, 0.4483], ["Ta", 0.3297, 0.7162, 0.0237], ["O", 0.9826, 0.7372, 0.1431], ["O", 0.3069, 0.0009, 0.113], ["O", 0.9463, 0.8654, 0.5503], ["O", 0.6773, 0.1535, 0.5288], ["La", 0.8205, 0.412, 0.3099], ["O", 0.3517, 0.0222, 0.3821], ["O", 0.9625, 0.453, 0.473], ["O", 0.7733, 0.7516, 0.2503], ["O", 0.8392, 0.867, 0.7667], ["O", 0.2332, 0.2012, 0.2556], ["O", 0.7767, 0.6742, 0.4678], ["O", 0.5263, 0.0463, 0.2401], ["O", 0.2596, 0.4775, 0.3328], ["O", 0.0925, 0.012, 0.3588], ["O", 0.2013, 0.8259, 0.2917], ["O", 0.8712, 0.661, 0.9423], ["O", 0.5127, 0.6567, 0.4374], ["O", 0.0539, 0.3786, 0.2738]]}, "run_times": ["r²SCAN and HSE06 on the channel's crystal in our DFT code (8 atoms): 41 s on 16 vCPUs (AMD EPYC).", "melt, quench and vibrations of the glass with PET-MAD, 6 runs (93 atoms): 1,301 to 1,402 s each on 4 vCPUs (AMD EPYC).", "r²SCAN relaxation of the glass in our DFT code, 6 runs (93 atoms): 274 to 782 s each on 16 vCPUs (AMD EPYC, Intel Xeon).", "levels of the glass in our DFT code, once with HSE06 and twice with dielectric-dependent PBE0, 6 runs (93 atoms): 253 to 1,895 s each on 16 vCPUs (AMD EPYC, Intel Xeon).", "melt and quench of the insulator on the channel with PET-MAD, 10 runs (224 atoms): 870 to 2,498 s each on 16 vCPUs (AMD EPYC, Intel Xeon).", "r²SCAN relaxation of the stack in our DFT code, 10 runs (224 atoms): 222 to 834 s each on 16 vCPUs (AMD EPYC, Intel Xeon)."]}